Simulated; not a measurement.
{"formula": "LaNiSb", "space_group": "I4_1md", "property": "electric field gradients and quadrupole couplings", "method": {"name": "r²SCAN", "program": "our DFT code", "known_error": "In our tests on 74 crystals, 83 quadrupole couplings of various elements lay typically 10% from the measured ones, and within 25% four times in five, though small ones can be far off."}, "notes": ["The gradients are for atoms at rest. Vzz is the tensor's principal value of largest size. A coupling is the size of eQVzz/h, for the isotope's tabulated quadrupole moment Q (Stone, IAEA, INDC(NDS)-0833, 2021).", "Spin–orbit coupling is left out, which can move the gradients at and beside Sb. In our tests it moved some heavy elements' by next to nothing, and Bi's in Bi₂Se₃ by over half.", "The gradient at Ni is less sure than the known error says. In our repeats of gradients over 0.3 × 10²¹ V/m² that passed our other checks, our DFT code's and VASP's sizes differed by over a quarter at 17 of 48 sites of Ni and 12 of 44 of Ir, against 4% of all others."], "caution": "Some of these results are doubtful; see the notes after them.", "structure": {"cell": {"a": 4.339, "c": 15.223}, "sites": [["La", "4a", 0, 0, 0], ["Ni", "4a", 0, 0, 0.4164], ["Sb", "4a", 0, 0, 0.5832]], "relaxed_in": "r²SCAN", "starting_structure": "a calculated one from the Alexandria database"}, "values": {"sites": {"La": {"Vzz_1e21_V_per_m2": -3.07, "asymmetry": 0.45, "isotope": "139La", "quadrupole_coupling_size_MHz": 15.3, "highest_NQR_line_MHz": 3.21}, "Ni": {"Vzz_1e21_V_per_m2": 6.72, "asymmetry": 0.13, "isotope": "61Ni", "quadrupole_coupling_size_MHz": 26.3, "highest_NQR_line_MHz": 13.2}, "Sb": {"Vzz_1e21_V_per_m2": -2.04, "asymmetry": 0.47, "Vzz_axis": "at right angles to c", "isotope": "121Sb", "quadrupole_coupling_size_MHz": 26.8, "highest_NQR_line_MHz": 7.74}}}, "ground_state": {"method": "r²SCAN", "program": "our DFT code", "energy_above_hull_meV_per_atom": 70, "magnetic_order": "none"}, "notes_on_the_results": {"notes": ["By Löwdin's projections, Sb's p orbital along the axis of Vzz holds 1.31 electrons, and the two across it 1.28 each on average. These counts move charge from anions to cations, so they compare only between sites with like neighbours, and to about 0.03 electron. In our tests an imbalance of under 0.2 electron followed the gradient poorly.", "At La and Ni, a coarser mesh of k-points may change the gradient by up to a quarter, or by 0.04 × 10²¹ V/m² where it is small.", "The remaining notes are on the crystal's structure and ground state.", "Another structure of this formula, one from the Materials Project in space group P6_3/mmc, lies 15 meV per atom below the crystal."]}, "run_times": {"this_property": ["Our DFT code, r²SCAN single point with electric field gradients (6 atoms, 3,087 k-points): 23 s on 16 vCPUs (Intel Xeon).", "Our DFT code, r²SCAN single point with electric field gradients (6 atoms, 1,728 k-points): 45 s on 4 vCPUs (Intel Xeon).", "Our DFT code, r²SCAN single point (6 atoms, 800 k-points): 43 s on 4 vCPUs (Intel Xeon).", "Together these used 12 vCPU-minutes."]}}